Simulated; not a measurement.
{"material": "amorphous Ti₇₄Hf₁₉Ba₇ oxide", "nominal_atomic_percent": {"Ba": 2.39, "Hf": 6.48, "O": 65.87, "Ti": 25.26}, "how_its_cells_were_made": "The learned potential PET-MAD-S 1.6 cooled 6 melts of about 99 atoms (starting temperature 2900 to 3700 K) at 63 to 81 K/ps, with its pressure corrected to DFT's, to 45% of their starting temperature, and then to 300 K in a few ps. VASP, in r²SCAN+rVV10 without spin, then relaxed each glass's atoms and volume at 0 K. Springs kept the hot anions from pairing. So fast a quench leaves more disorder than a real glass has, and the composition may really crystallise or unmix.", "cell": "Number 5 of 6. One cell's values scatter about the glass's.", "atoms_in_the_cell": {"Ba": 3, "Hf": 6, "O": 65, "Ti": 25}, "structure": {"method": "A learned potential's quench, last relaxed in r²SCAN+rVV10 by our DFT code.", "cubic_cell_side_angstrom": 10.537, "positions_angstrom": {"Ba": [[0.57, 8.95, 0.3], [9.81, 2.21, 1.34], [8.5, 5.87, 5.18]], "Hf": [[5.75, 5.52, 8.57], [6.58, 1.83, 4.82], [2.67, 1.21, 4.9], [1.05, 5.52, 1.17], [1.79, 5.17, 4.32], [7.28, 7.9, 10.0]], "O": [[4.54, 1.81, 5.26], [3.24, 9.36, 9.58], [5.66, 3.76, 9.45], [7.83, 8.65, 6.45], [3.28, 0.29, 6.95], [3.99, 5.33, 4.33], [4.78, 1.13, 9.13], [1.63, 2.29, 8.61], [0.09, 4.1, 4.81], [9.92, 7.14, 7.49], [2.77, 9.83, 4.23], [7.88, 8.15, 3.88], [0.82, 9.85, 7.91], [8.26, 2.86, 5.4], [10.29, 1.34, 3.82], [4.52, 4.01, 1.8], [3.65, 5.52, 8.89], [9.56, 3.91, 9.84], [5.13, 7.13, 2.72], [1.08, 6.56, 2.88], [4.28, 8.02, 7.63], [2.24, 8.17, 6.26], [0.56, 6.64, 5.25], [9.73, 4.77, 1.88], [0.87, 4.99, 8.12], [5.14, 5.5, 6.59], [7.96, 4.8, 7.58], [1.87, 7.55, 8.62], [8.71, 10.25, 2.21], [5.86, 3.81, 4.35], [5.33, 7.0, 10.08], [6.53, 9.64, 8.97], [2.94, 1.76, 2.98], [7.99, 0.22, 4.76], [3.03, 7.43, 4.14], [10.07, 0.83, 9.68], [2.51, 6.87, 0.6], [7.39, 3.53, 0.89], [2.12, 4.05, 0.01], [0.47, 9.17, 3.0], [3.65, 9.49, 1.63], [10.3, 9.15, 5.4], [1.78, 4.06, 2.5], [2.59, 1.39, 0.46], [7.09, 5.62, 2.67], [6.51, 8.97, 1.1], [9.01, 0.27, 7.42], [9.84, 2.71, 7.28], [0.97, 1.36, 6.06], [5.97, 10.51, 6.37], [7.65, 0.87, 0.32], [5.74, 9.85, 3.42], [8.23, 7.21, 1.2], [6.16, 2.71, 6.76], [2.6, 5.62, 6.3], [6.79, 7.25, 8.04], [2.65, 3.36, 5.05], [7.71, 5.81, 9.83], [10.34, 6.38, 10.33], [5.29, 1.23, 1.03], [5.41, 8.06, 5.38], [7.51, 1.99, 8.82], [7.01, 1.73, 2.9], [8.93, 8.94, 9.3], [3.75, 3.16, 7.46]], "Ti": [[3.9, 0.26, 0.18], [6.0, 8.82, 7.46], [3.95, 7.0, 5.88], [9.61, 10.17, 3.76], [6.38, 2.41, 10.37], [4.09, 8.85, 3.21], [9.54, 5.37, 8.99], [8.2, 5.2, 1.1], [1.18, 6.63, 7.15], [1.29, 8.19, 4.33], [4.71, 1.52, 7.41], [9.56, 9.0, 7.09], [7.96, 3.04, 7.37], [6.86, 9.32, 4.97], [10.14, 2.5, 5.34], [3.0, 2.91, 1.65], [4.34, 3.89, 5.68], [6.85, 0.26, 1.89], [6.89, 7.66, 2.41], [3.49, 7.22, 9.72], [5.29, 5.05, 3.03], [0.36, 1.26, 7.97], [2.58, 9.3, 7.76], [8.38, 0.24, 9.19], [2.36, 4.0, 8.72]]}}, "density": {"method": "The volume that VASP's r²SCAN+rVV10 gave after the learned potential's quench.", "known_error": "It was 4% from the measured density (root mean square) in 45 oxide glasses and dense films.", "g_per_cm3": 5.28}, "thermal_conductivity": {"method": "Calculated by the harmonic theory of Allen and Feldman, in r²SCAN+rVV10 without spin, by our plane-wave PAW DFT code. That relaxed the cell's atoms again at its volume, to 0.003 eV/Å, and found its force constants by perturbation theory, at 500 eV and Γ. They were interpolated to 4×4×4 wavevectors, with the long-ranged forces of the Born charges. A mode's diffusivity sums its couplings to the others by the heat flux, and we gave that sum's delta function a Gaussian's standard deviation of 1.2 meV, which is four spacings of the lower half of the modes. The modes have Bose–Einstein statistics, and the structure is frozen at every temperature. Anharmonicity, the long free paths of sound waves, any electrons' heat and a film's interfaces are left out.", "known_error": "It usually reads low, and it failed its check on films. For about 55 bulk oxide glasses at room temperature, it gave a median 0.8 of the measured value, and 0.65 to 1.1 for eight in ten. About a quarter of those were measured as diffusivities, which we multiplied by our own heat capacities. For 19 oxide and nitride films the median was 0.8 too, but that range was 0.5 to 1.6, and it predicted the changes between one laboratory's films no better than assuming none. In–Zn and In–Ga–Zn oxides read 0.45 to 0.75, and no oxide of Hf or Zr could be checked. Other temperatures are nearly unchecked, and the cold values can be much lower still, as Si₃N₄'s was at 100 K.", "at_300_k_w_per_m_k": 0.978, "along_x_y_and_z_at_300_k_w_per_m_k": [0.949, 1.03, 0.96], "by_temperature_w_per_m_k": {"100 K": 0.419, "150 K": 0.624, "200 K": 0.78, "250 K": 0.895, "300 K": 0.978, "400 K": 1.08, "500 K": 1.14, "600 K": 1.18}}, "dielectric_response": {"method": "Perturbation theory in r²SCAN+rVV10 by our DFT code, on a shifted 2×2×2 mesh, with the ions' part from the harmonic modes at Γ. One soft mode can dominate that part in a cell.", "known_error": "These weren't themselves checked against measurements. In 356 oxide cells both constants were a median 2% above those of a method in VASP, whose static constant erred by about 25% against measured oxides. That one was 1.6 to 1.8 times too high for five of nine films with much La or Zr, and only 0.4 to 0.6 of the four highest measured constants, those of Nb₂O₅, SrTa₂O₆, LaLuO₃ and a bismuth borate.", "electronic_dielectric_constant": 5.17, "static_dielectric_constant": 27.6, "mean_born_charges_e": {"Ba": 2.94, "Hf": 5.44, "O": -2.58, "Ti": 5.05}}, "run_times": ["r²SCAN+rVV10 relaxation, perturbation theory with a field and Allen–Feldman sums in our DFT code (99 atoms): 636 s on 16 vCPUs (AMD EPYC)."]}